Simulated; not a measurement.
{"formula": "Ag3SbTe4", "space_group": "Pmn2_1", "property": "electric field gradients and quadrupole couplings", "method": {"name": "r²SCAN+rVV10", "program": "dft", "known_error": "In our tests on 74 crystals, 83 quadrupole couplings of various elements lay typically 10% from the measured ones, and within 25% four times in five, though small ones can be far off."}, "notes": ["The gradients are for atoms at rest. Vzz is the tensor's principal value of largest size. A coupling is the size of eQVzz/h, for the isotope's tabulated quadrupole moment Q (Stone, IAEA, INDC(NDS)-0833, 2021). A site's number counts its element's sites in the structure's order.", "Spin–orbit coupling is left out, which can move the gradients at and beside Sb and Te. In our tests it moved some heavy elements' by next to nothing, and Bi's in Bi₂Se₃ by over half.", "The remaining notes are on the crystal's structure and ground state.", "r²SCAN+rVV10 puts Cu's and Ag's filled d levels too high, so such a compound's gap is typically 0.6 to 1.1 eV too narrow, and can close."], "values": {"sites": {"Ag1": {"Vzz_1e21_V_per_m2": 2.1, "asymmetry": 0.27}, "Ag2": {"Vzz_1e21_V_per_m2": -3.67, "asymmetry": 0.79}, "Sb": {"Vzz_1e21_V_per_m2": 1.1, "asymmetry": 0.59, "Vzz_axis": "at 85° to its shortest bond (to Te)", "isotope": "121Sb", "quadrupole_coupling_size_MHz": 14.4, "highest_NQR_line_MHz": 4.07}, "Te1": {"Vzz_1e21_V_per_m2": 63.4, "asymmetry": 0.13}, "Te2": {"Vzz_1e21_V_per_m2": 63.2, "asymmetry": 0.07}, "Te3": {"Vzz_1e21_V_per_m2": 60.1, "asymmetry": 0.06}}}, "structure": {"cell": {"a": 8.965, "b": 7.778, "c": 7.442}, "sites": [["Ag", "2a", 0, 0.1513, 0], ["Ag", "4b", 0.2416, 0.3201, 0.47], ["Sb", "2a", 0, 0.8327, 0.4846], ["Te", "2a", 0, 0.1611, 0.6236], ["Te", "2a", 0, 0.814, 0.1122], ["Te", "4b", 0.249, 0.343, 0.1025]], "relaxed_in": "r²SCAN+rVV10", "starting_structure": "a calculated one from the Alexandria database"}, "ground_state": {"method": "r²SCAN+rVV10", "program": "dft", "energy_above_hull_meV_per_atom": 83, "magnetic_order": "none"}, "notes_on_the_results": {"notes": ["By Löwdin's projections, Sb's p orbital along the axis of Vzz holds 0.95 electrons, and the two across it 0.96 each on average. These counts move charge from anions to cations, so they compare only between sites with like neighbours, and to about 0.03 electron. In our tests an imbalance of under 0.2 electron followed the gradient poorly.", "The remaining notes are on the crystal's structure and ground state.", "Another structure of this formula, one from Alexandria in space group C2/m, lies 60 meV per atom below the crystal.", "Spin–orbit coupling takes the ground state's density of states at the Fermi level from 0.03 to 0.05 per eV per atom."]}, "run_times": {"this_property": ["r²SCAN+rVV10 single point with electric field gradients (16 atoms, 96 k-points): 27 s on 16 vCPUs (AMD EPYC).", "r²SCAN+rVV10 single point (16 atoms, 96 k-points): 42 s on 16 vCPUs (AMD EPYC).", "Together these used 18 vCPU-minutes."]}}